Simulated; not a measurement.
{"formula": "ThMgZn", "space_group": "P-62m", "property": "relaxed structure and formation energy", "method": {"name": "r²SCAN", "program": "our DFT code", "known_error": "On alloys and other crystals with few anions or none in our tests, it missed measured formation enthalpies by 0.05 eV per atom and volumes by 1.5% on average. Its competing phases and elements may have used any of our builds. Put on one zero, their energies agreed within 0.13 meV per atom in nine of ten, but about one magnetic run in fifty ended in another state."}, "notes": ["A learned potential took the relaxation's first steps, and DFT finished it. No distortion of lower symmetry was looked for, except any that an order of spins or orbitals brings, so the crystal may be unstable against one.", "The values with spin–orbit coupling rest on a further run, with no atom moved. All the others leave it out. In our tests on ThN and ThTe, the coupling raised the formation energy by 0.01 eV per atom in our DFT code, but by 0.06 and 0.03 in VASP.", "The hull is built from a list of measured and predicted phases of these elements, in the same method. Most of those were relaxed by a learned potential and then loosely by DFT, which in a few left the potential's cell as it was.", "In our tests the cohesive energies of Th to Cm missed by up to 1 eV per atom.", "The states at the Fermi level are averaged over about 0.1 eV.", "A label such as Zn1 counts that element's sites, in the structure's order.", "The formation energy is relative to fcc Th, hcp Mg and hcp Zn.", "Our list of phases has no other structure of this formula, so none was compared.", "Thorium has no stable isotope, so this crystal is radioactive."], "values": {"formation_energy_eV_per_atom": -0.188, "energy_above_hull_meV_per_atom": 0, "cohesive_energy_eV_per_atom": 3.23, "band_gap_eV": 0.0, "states_at_fermi_level_per_eV_per_atom": 0.49, "unenhanced_sommerfeld_coefficient_mJ_per_K2_per_mol_of_atoms": 1.15, "density_g_per_cm3": 7.5, "volume_Å3_per_atom": 23.73, "magnetic_order": "none", "formation_energy_with_spin_orbit_eV_per_atom": -0.198, "band_gap_with_spin_orbit_eV": 0.0, "states_at_fermi_level_with_spin_orbit_per_eV_per_atom": 0.47, "dimensions_of_bonding": 3, "is_polar": false, "nearest_neighbours_Å": {"Mg–Zn": 2.86, "Th–Zn": 3.12}, "neighbours": {"Th": "5 Zn (1 at 3.12 and 4 at 3.17 Å), 6 Mg (2 at 3.36 and 4 at 3.54 Å) and 4 Th at 3.80 Å", "Mg": "4 Zn (2 at 2.86 and 2 at 2.88 Å), 2 Mg at 3.04 Å and 6 Th (2 at 3.36 and 4 at 3.54 Å)", "Zn1": "6 Mg at 2.88 Å and 3 Th at 3.12 Å", "Zn2": "3 Mg at 2.86 Å and 6 Th at 3.17 Å"}, "lowest_mixture_of_other_formulas": [{"formula": "ThMg12", "space_group": "I4/mmm", "share_of_atoms": 0.361, "formation_energy_eV_per_atom": -0.008, "structure_is_by_analogy": true}, {"formula": "ThZn2", "space_group": "P6_3/mmc", "share_of_atoms": 0.361, "formation_energy_eV_per_atom": -0.32, "structure_is_by_analogy": true}, {"formula": "Th2Zn", "space_group": "I4/mcm", "share_of_atoms": 0.278, "formation_energy_eV_per_atom": -0.167, "structure_is_from": "the Materials Project"}], "energy_above_that_mixture_meV_per_atom": -23}, "structure": {"cell": {"a": 7.347, "c": 4.569}, "sites": [["Th", "3f", 0.4248, 0, 0], ["Mg", "3g", 0.7608, 0, 0.5], ["Zn", "1a", 0, 0, 0], ["Zn", "2d", "1/3", "2/3", 0.5]], "relaxed_in": "r²SCAN", "before_relaxation": {"source": "a calculated one from the Open Quantum Materials Database", "space_group": "P-62m", "cell": {"a": 7.332, "c": 4.586}, "sites": [["Th", "3f", 0.4261, 0, 0], ["Mg", "3g", 0.7602, 0, 0.5], ["Zn", "1a", 0, 0, 0], ["Zn", "2d", "1/3", "2/3", 0.5]]}}, "notes_on_the_results": {"notes": ["The relaxed crystal is itself among the listed phases, one from OQMD.", "No lower state came from starting with parallel or opposed spins."]}, "run_times": {"relaxation_and_ground_state": ["The learned potential PET-MAD, first guess at the structure, which DFT may not use (9 atoms): 13 s on 4 vCPUs (AMD EPYC).", "Our DFT code, r²SCAN single point, 9 runs: from 11 s (9 atoms, 200 k-points, light settings) to 43 s (18 atoms, 100 k-points, spin-polarised, light settings) on 4 vCPUs (Intel Xeon), summing to 4.0 min.", "Our DFT code, r²SCAN single point, 3 runs (18 atoms, 144 k-points, spin-polarised, light settings): 25 to 41 s each on 16 vCPUs (Intel Xeon), summing to 1.7 min.", "Our DFT code, r²SCAN relaxation (9 atoms, 200 k-points, 5 steps): 26 s on 4 vCPUs (Intel Xeon).", "Our DFT code, r²SCAN single point with band energies (9 atoms, 243 k-points, bands at 116 k-points): 16 s on 16 vCPUs (Intel Xeon).", "Our DFT code, r²SCAN single point with density of states (9 atoms, 112 k-points, 896-point k-mesh for the density of states): 26 s on 4 vCPUs (Intel Xeon).", "Our DFT code, r²SCAN+SOC single point with density of states (9 atoms, 112 k-points, 896-point k-mesh for the density of states): 38 s on 16 vCPUs (Intel Xeon).", "Together these used 61 vCPU-minutes."]}}